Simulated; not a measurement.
{"formula": "Sc3Rh2IrSn3", "space_group": "P-62m", "property": "electric field gradients and quadrupole couplings", "method": {"name": "r²SCAN", "program": "dft", "known_error": "These runs use's own PAW data, which differ from the ground state's."}, "notes": ["The gradients are for atoms at rest. Vzz is the tensor's principal value of largest size. A coupling is the size of eQVzz/h, for the isotope's tabulated quadrupole moment Q (Stone, IAEA, INDC(NDS)-0833, 2021).", "Spin–orbit coupling is left out, which can move the gradients at and beside Ir and Sn. In our tests it moved some heavy elements' by next to nothing, and Bi's in Bi₂Se₃ by over half."], "caution": "Some of these results are doubtful; see the notes after them.", "structure": {"cell": {"a": 7.456, "c": 3.533}, "sites": [["Sc", "3f", 0.393, 0, 0], ["Rh", "2d", "1/3", "2/3", 0.5], ["Ir", "1a", 0, 0, 0], ["Sn", "3g", 0.7244, 0, 0.5]], "relaxed_in": "r²SCAN", "starting_structure": "a calculated one from the Open Quantum Materials Database"}, "values": {"sites": {"Sc": {"Vzz_1e21_V_per_m2": 0.74, "asymmetry": 0.49, "isotope": "45Sc", "quadrupole_coupling_size_MHz": 3.96, "highest_NQR_line_MHz": 0.827}, "Rh": {"Vzz_1e21_V_per_m2": 15.6, "asymmetry": 0.0}, "Ir": {"Vzz_1e21_V_per_m2": 24.9, "asymmetry": 0.0, "Vzz_axis": "along c", "isotope": "191Ir", "quadrupole_coupling_size_MHz": 492, "highest_NQR_line_MHz": 246}, "Sn": {"Vzz_1e21_V_per_m2": 13.5, "asymmetry": 0.44}}}, "ground_state": {"method": "r²SCAN", "program": "dft", "energy_above_hull_meV_per_atom": 32, "magnetic_order": "none"}, "notes_on_the_results": {"notes": ["By Löwdin's projections in the DFT code, Ir's d orbitals hold 8.22 electrons, and dxy + dx²−y² − (dxz + dyz)/2 − dz² is +0.05, with z along the axis of Vzz. These counts move charge from anions to cations, so they compare only between sites with like neighbours, and to about 0.03 electron. A positive imbalance makes Vzz more positive, but uneven p orbitals, which aren't counted, often outweigh it.", "The gradient at Ir is less sure than the known error says.", "At Sc, Rh and Sn, a coarser mesh of k-points may change the gradient by up to a quarter, or by 0.04 × 10²¹ V/m² where it is small."]}, "run_times": {"this_property": ["r²SCAN single point with electric field gradients (9 atoms, 2,783 k-points): 3.7 min on 4 vCPUs (Intel Xeon).", "r²SCAN single point with electric field gradients on a coarser k-mesh as a check (9 atoms, 1,458 k-points): 57 s on 4 vCPUs (Intel Xeon).", "r²SCAN single point (9 atoms, 686 k-points): 34 s on 4 vCPUs (AMD EPYC).", "Together these used 21 vCPU-minutes."]}}